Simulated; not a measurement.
{"formula": "Ho4RuBr5", "space_group": "P4_2/nnm", "property": "band gap", "method": {"name": "HSE06, without phonons or spin–orbit coupling", "program": "our DFT code", "known_error": "In our tests on 13 compounds of Ru, Rh or Os without moments, to which it gave under 2.3 eV, HSE06's gap was always wider than the measured one, by 0.35 eV on average."}, "notes": ["Real 4f levels can lie within the gap, and absorb light below it.", "The remaining notes are on the crystal's structure and ground state.", "Ho is calculated as trivalent, with its 4f electrons held in the core, so their moment and levels are left out. Its PAW file is pslibrary's, regenerated with an added f projector that was set by agreement with VASP."], "structure": {"origin_choice": 2, "cell": {"a": 11.569, "c": 16.836}, "sites": [["Ho", "8m", 0.1176, 0.8824, 0.3435], ["Ho", "8m", 0.1366, 0.8634, 0.0216], ["Ho", "16n", 0.0805, 0.1331, 0.8267], ["Ru", "8m", 0.1471, 0.8529, 0.1797], ["Br", "8k", 0.1198, 0.1198, 0], ["Br", "8m", 0.1126, 0.8874, 0.838], ["Br", "8m", 0.122, 0.878, 0.5215], ["Br", "16n", 0.124, 0.1509, 0.3396]], "relaxed_in": "r²SCAN+rVV10", "starting_structure": "a calculated one from the Materials Project"}, "values": {"band_gap_eV": 0.75, "gap_type": "indirect", "valence_top_at": "A", "conduction_bottom_at": "Γ", "least_direct_gap_eV": 0.87, "least_direct_gap_at": "A"}, "ground_state": {"method": "r²SCAN+rVV10", "program": "our DFT code", "energy_above_hull_meV_per_atom": 0, "band_gap_eV": 0.36, "magnetic_order_without_4f_moments": "none"}, "run_times": {"this_property": ["Our DFT code, HSE06 single point with band energies (80 atoms, 2 k-points, bands at 1 k-point): 29 min on 32 vCPUs (Intel Xeon).", "Our DFT code, HSE06 single point (80 atoms, 2 k-points): 21 min on 32 vCPUs (Intel Xeon).", "Together these used 27 vCPU-hours."]}}